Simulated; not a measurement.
{"formula": "Dy3Pt2Ga9", "space_group": "Immm", "property": "plasma frequency and Fermi velocity", "method": {"name": "r²SCAN", "program": "Our DFT code and BoltzTraP2 26.3.1", "known_error": "In our tests on 28 metals, its plasma frequencies missed the measured ones by 13% in the median and were mostly too high, most of all in the magnets Fe and FeSn, at 1.7 and 2.6 times the measured."}, "notes": ["BoltzTraP2 interpolated the bands from 154 irreducible k-points. The sums over the Fermi surface are at 300 K, without spin–orbit coupling. The plasma frequency is Drude's, unscreened. All electrons are taken to have one mean free path λ, which isn't calculated. Correlations that make electrons heavier are left out.", "The remaining notes are on the crystal's structure and ground state.", "Dy is calculated as trivalent, with its 4f electrons held in the core, so their moment and levels are left out. Its PAW file is pslibrary's, regenerated with an added f projector that was set by agreement with VASP.", "The ground state's values with spin–orbit coupling are our DFT code's without it, plus the changes that VASP finds in r²SCAN, since our DFT code can't add it with our PAW files that hold 4f electrons in the core."], "values": {"plasma_frequency_eV": 3.94, "rms_fermi_velocity_1e5_m_per_s": 6.19, "resistivity_times_mean_free_path_1e-16_ohm_m2": 21.2, "lowest_plasma_frequency_eV": 2.77, "highest_plasma_frequency_eV": 4.53, "resistivity_times_mean_free_path_along_best_axis_1e-16_ohm_m2": 16.2, "resistivity_times_mean_free_path_along_worst_axis_1e-16_ohm_m2": 36.5}, "structure": {"cell": {"a": 4.176, "b": 9.956, "c": 12.224}, "sites": [["Dy", "2a", 0, 0, 0], ["Dy", "4i", 0, 0, 0.3233], ["Pt", "4h", 0, 0.2273, 0.5], ["Ga", "2d", 0.5, 0, 0.5], ["Ga", "8l", 0, 0.2795, 0.1297], ["Ga", "8l", 0, 0.3751, 0.3315]], "relaxed_in": "r²SCAN", "starting_structure": "a calculated one from the Materials Project"}, "ground_state": {"method": "r²SCAN", "program": "our DFT code", "energy_above_hull_meV_per_atom": 13, "magnetic_order_without_4f_moments": "none"}, "notes_on_the_results": {"notes": ["The plasma frequency is 4.53 eV along a, 4.27 along b and 2.77 along c, with a root mean square of 3.94. On their own k-mesh, these sums have 0.28 states per eV and atom at the Fermi level.", "The resistivity times λ is 16.2 × 10⁻¹⁶ Ω m² along a, 19.0 along b and 36.5 along c, with a harmonic mean of 21.2."]}, "run_times": {"this_property": ["Our DFT code, r²SCAN single point with band energies, 3 runs (14 atoms, 192 k-points): from 14 s (bands at 60 k-points) to 27 s (bands at 320 k-points) on 16 vCPUs (AMD EPYC), summing to 56 s.", "BoltzTraP2, band interpolation and Boltzmann transport, 2 runs (14 atoms, 5 bands): 4 s (60 irreducible k-points) and 5 s (154 irreducible k-points) on 4 vCPUs (AMD EPYC).", "Together these used 16 vCPU-minutes."]}}